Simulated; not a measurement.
{"formula": "Fe3OF5", "space_group": "Cmmm", "property": "magnetic ordering temperature, exchange couplings and magnons", "method": {"name": "r²SCAN+U (U = 2.5 eV on Fe) fit to collinear orders' energies, with a classical Monte Carlo", "program": "The DFT code and UppASD 6.0.2", "known_error": "On oxides and fluorides with a U it was mostly too low, and came within a quarter of the measured ordering temperature for 7 of 9 in our first test but only 1 of 11 in a second, where it gave 0.1 to 2 times the measured one, and it was far too high for a ferromagnetic iodide."}, "notes": ["These values belong to the calculated collinear order, which may well not be the real one, and another order would have others.", "The couplings are from the energies of collinear orders, with the relaxed crystal held. 22 runs were made, in cells of up to 36 atoms. The k-meshes have 24 to 48 points. The order's distortion, which is averaged out of the structure, is left out of these runs too. It lowers the calculated order, so the model can understate that order's stability and its ordering temperature.", "The model leaves out anisotropy, which can hold a collinear order against a small gain.", "The Curie–Weiss temperature is much rougher than an ordering temperature, and can have the wrong sign where couplings compete.", "A coupling's neighbours are the number of such pairs that an atom of its first site has, on average.", "With a U the couplings and magnons may still be too strong. Classical spins order too low, which can hide that in the temperature.", "An element's sites are numbered as they come in the structure.", "The remaining notes are on the crystal's structure and ground state.", "In our tests on five chlorides and bromides, the gap in r²SCAN with a U was up to 1.5 eV too narrow. We have tested no fluoride, whose gap may be several eV too narrow.", "r²SCAN+U can choose the wrong magnetic order, or give one to a crystal that really has none."], "caution": "Some of these results are doubtful; see the notes after them.", "values": {"neel_temperature_K": null, "mean_field_temperature_K": null, "curie_weiss_temperature_K": -504, "model_keeps_the_order": false, "magnon_bandwidth_meV": null, "mean_spins_with_what_they_induce_μB": {"Fe1": 4.0, "Fe2": 4.0, "Fe3": 4.0, "Fe4": 5.0}, "chief_couplings": [{"pair": "Fe1–Fe1", "distance_Å": 3.15, "neighbours": 2, "spins": "opposed", "J_meV": -5.5}, {"pair": "Fe4–Fe4", "distance_Å": 3.15, "neighbours": 2, "spins": "opposed", "J_meV": -57.9}, {"pair": "Fe1–Fe4", "distance_Å": 3.41, "neighbours": 4, "spins": "half opposed", "J_meV": -34.4}, {"pair": "Fe1–Fe2", "distance_Å": 3.73, "neighbours": 4, "spins": "half opposed", "J_meV": -3.2}, {"pair": "Fe2–Fe3", "distance_Å": 3.75, "neighbours": 4, "spins": "half opposed", "J_meV": -3.0}, {"pair": "Fe3–Fe4", "distance_Å": 3.75, "neighbours": 4, "spins": "half opposed", "J_meV": -5.0}, {"pair": "Fe3–Fe4", "distance_Å": 3.87, "neighbours": 2, "spins": "half opposed", "J_meV": -5.3}, {"pair": "Fe3–Fe3", "distance_Å": 4.63, "neighbours": 2, "spins": "opposed", "J_meV": -0.5}, {"pair": "Fe2–Fe4", "distance_Å": 5.53, "neighbours": 8, "spins": "opposed", "J_meV": -0.22}, {"pair": "Fe1–Fe3", "distance_Å": 5.74, "neighbours": 8, "spins": "parallel", "J_meV": -0.19}]}, "structure": {"cell": {"a": 6.766, "b": 19.919, "c": 3.153}, "sites": [["Fe", "2a", 0, 0, 0], ["Fe", "2c", 0.5, 0, 0.5], ["Fe", "4i", 0, 0.3292, 0], ["Fe", "4j", 0, 0.152, 0.5], ["O", "4i", 0, 0.1006, 0], ["F", "4h", 0.2093, 0, 0.5], ["F", "4i", 0, 0.229, 0], ["F", "4i", 0, 0.4288, 0], ["F", "8q", 0.2094, 0.3292, 0.5]], "relaxed_in": "r²SCAN+U (U = 2.5 eV on Fe)", "starting_structure": "a calculated one from the Alexandria database"}, "ground_state": {"method": "r²SCAN+U", "program": "dft", "energy_above_hull_meV_per_atom": 26, "magnetic_order": "antiferromagnetic"}, "notes_on_the_results": {"notes": ["Those differ slightly, which adds to the error of any difference between the runs, and can by itself fail a check.", "They are fitted to E = −Σ J e·e over pairs of unit vectors, so a positive J favours parallel spins. There are 16 couplings, out to 5.7 Å, which take in those of longer bonds. Of the couplings, 6 are too small to tell from none, and taken as none. The fit has no separate term for one bond within that reach, at 5.62 Å, so its coupling is either missing or taken in by others. The model lacks a coupling between spins two steps apart along a row of neighbours, at 6.3 Å, which no order in a merely doubled cell can show. The fit misses the energies by 0.31 meV per spin, where those energies span 79 meV per spin.", "All of one atom's couplings add up to: Fe1 +9.39, Fe2 +1.79, Fe3 +0.30, Fe4 +117 meV. In such a sum each counts as positive where it favours this order. In the model, parallel spins lie 79 meV per spin above this order, with the structure held.", "Cooled in UppASD, the model ends in a spiral or canted state, 8.7 meV per spin below this order. That gain is 29.8% of the cooled state's energy. In that state the Fe4–Fe4 pairs at 3.15 Å that are opposed in this order have a mean cosine of −0.64, and the Fe1–Fe4 pairs at 3.41 Å that are parallel in this order have a mean cosine of −0.43.", "In a classical Monte Carlo (UppASD) the cooled state orders at 49 K, against 448 K in mean field. Since that state isn't the collinear order that was calculated, neither of its temperatures is given as a value. Many other orders have almost the same energy, and the order in which the simulated sample began may only be frozen in, so the Monte Carlo's figure is an upper bound.", "With the same couplings, quantum spins that all had one S would have mean-field and Curie–Weiss temperatures (S + 1)/S times as large as these classical ones. But the model's moments differ in size, and if the real spins do too, no such factor holds.", "The remaining notes are on the crystal's structure and ground state.", "Another structure of this formula, one from the Materials Project in space group C2/m, lies 12 meV per atom below the crystal.", "In rougher runs, whose k-points may differ, another magnetic order lies only 1.9 meV per Fe above the one that is given, and has a gap in r²SCAN+U that is about 0.5 eV narrower.", "In its magnetic order, a distortion shifts atoms by up to 0.04 Å, which is averaged out in the structure that is given."]}, "run_times": {"this_property": ["r²SCAN+U single point, 11 runs (spin-polarised): from 29 s (18 atoms, 48 k-points) to 84 s (36 atoms, 24 k-points) on 4 vCPUs (AMD EPYC), summing to 7.8 min.", "r²SCAN+U single point, 4 runs (36 atoms, 24 k-points, spin-polarised): 28 to 54 s each on 16 vCPUs (AMD EPYC), summing to 2.4 min.", "r²SCAN+U single point, 7 runs (spin-polarised): from 84 s (18 atoms, 48 k-points) to 3.8 min (36 atoms, 24 k-points) on 4 vCPUs (AMD EPYC), summing to 17 min.", "UppASD, classical Heisenberg Monte Carlo temperature scan with the model's ground state (12 spins and 90 couplings per cell, supercells of some thousands of spins): 25 s on 16 vCPUs (AMD EPYC).", "Together these used 2.4 vCPU-hours."]}}